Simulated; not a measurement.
{"formula": "Y5Rh2Bi", "space_group": "I4/mcm", "property": "Bader charges", "method": {"name": "r²SCAN, with Bader's analysis of the density", "program": "our DFT code", "known_error": "In our tests on over 100 crystals, our DFT code's and VASP's mean charges of an element differed by 0.01 e in the median, and by about 0.3 e at most, in perchlorates, where our DFT code's match a calculation with all the electrons."}, "notes": ["Sites are numbered by element in the order of the structure's list, and are given only where an element's atoms differ by 0.05 e or more.", "A Bader charge is not an oxidation state: in a salt it's usually smaller, and in an alloy it also counts how the atoms share the space.", "Our own script averages the atoms' charges, and gives any maximum of the density on a bond between two like atoms of a non-metal or metalloid to those atoms.", "Electrons between the atoms, as in an electride, count as an atom's unless the density has a maximum there.", "The values leave out spin–orbit coupling."], "caution": "The crystal's structure or ground state is in some doubt; see the notes after the results.", "values": {"mean_charges_e": {"Y": 1.4, "Rh": -2.46, "Bi": -2.06}, "charges_of_unlike_sites_e": {"Y1": 1.45, "Y2": 1.38}, "mean_basin_volumes_Å3": {"Y": 19.2, "Rh": 33.0, "Bi": 45.3}}, "structure": {"cell": {"a": 7.767, "c": 13.739}, "sites": [["Y", "4c", 0, 0, 0], ["Y", "16l", 0.156, 0.656, 0.1335], ["Rh", "8h", 0.3593, 0.8593, 0], ["Bi", "4a", 0, 0, 0.25]], "relaxed_in": "r²SCAN", "starting_structure": "a calculated one from the Alexandria database"}, "ground_state": {"method": "r²SCAN", "program": "our DFT code", "energy_above_hull_meV_per_atom": 25, "magnetic_order": "ferromagnetic", "kind_of_order_is_decided_in_this_method": false}, "notes_on_the_results": {"notes": ["The remaining notes are on the crystal's structure and ground state.", "The magnetic order is undecided, since the lowest states are too close to rank with confidence. DFT often gives a metal weak moments that the real one lacks, so this one's may not be real."]}, "run_times": {"this_property": ["Our DFT code, r²SCAN single point with Bader charges (16 atoms, 245 k-points, spin-polarised): 63 s on 16 vCPUs (AMD EPYC)."]}}